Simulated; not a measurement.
{"formula": "Co14Al", "space_group": "P4_2/mnm", "property": "magnetocrystalline anisotropy and orbital moments", "method": {"name": "r²SCAN with spin–orbit coupling, in the projected form, by second variation, summed by tetrahedra, without the spins' canting", "program": "dft", "known_error": "On 20 ferromagnetic metals in our tests, given their measured structures and orders, it had the measured easy direction for 16 and the anisotropy constant within a factor of two for 10, but another order can reverse its sign. r²SCAN has no unique form for spins that can tilt. On 60 random magnets with small cells, in the DFT code but with smearing, older PAW data and coarser k-meshes, the spin–orbit part in its multicollinear form, which we trust less, differed from the projected form's by a median of 21%, and had the other sign for 6."}, "notes": ["The anisotropy is for 0 K, and includes the dipolar energy. We haven't tested the orbital moments against measurements.", "An element's sites are numbered as they come in the structure.", "The remaining notes are on the crystal's structure and ground state.", "r²SCAN puts the magnetic metals Cr, Fe and Co too low in energy beside many of their compounds, so one that has been made can seem unstable, most of all where that element is among its competing phases.", "r²SCAN can give a metal moments that are too large, or that the real one lacks, and can choose the wrong order."], "structure": {"cell": {"a": 8.554, "c": 4.519}, "sites": [["Co", "4f", 0.4017, 0.4017, 0], ["Co", "8i", 0.0674, 0.7319, 0], ["Co", "8i", 0.1342, 0.4639, 0], ["Co", "8j", 0.1836, 0.1836, 0.2508], ["Al", "2a", 0, 0, 0]], "relaxed_in": "r²SCAN", "starting_structure": "a calculated one from the Open Quantum Materials Database"}, "values": {"anisotropy_constant_MJ_per_m3": -1.01, "anisotropy_energy_meV_per_magnetic_atom": -0.075, "easy_plane_at_right_angles_to": "c", "direction_is_clear_of_the_k_point_error": true, "field_that_turns_it_out_of_the_plane_T": 1.4, "spin_magnetisation_T": 1.76, "orbital_moments_μB": {"spins along c": {"Co1": 0.078, "Co2": 0.071, "Co3": 0.074, "Co4": 0.069, "Al": -0.003}, "spins along a": {"Co1": 0.081, "Co2": 0.076, "Co3": 0.083, "Co4": 0.078, "Al": -0.002}}}, "ground_state": {"method": "r²SCAN", "program": "dft", "energy_above_hull_meV_per_atom": 94, "magnetic_order": "ferromagnetic"}, "notes_on_the_results": {"notes": ["Spin–orbit coupling is added to the collinear state by second variation. In r²SCAN the spin moments within atomic spheres are Co1 1.94, Co2 1.83, Co3 2.05, Co4 1.91, Al −0.09 μB.", "The spins lie in the plane at right angles to c. Along c they cost 0.075 meV per magnetic atom more, so K = −1.01 MJ/m³, to within about 0.04 from the k-points and how they are summed.", "In meV per magnetic atom, the energy along a less that along c is made of −0.070 from spin–orbit coupling in second variation with smearing, −0.006 from removing the smearing and +0.002 from the dipolar fields between the atoms (without a sample's shape). Half the change in each element's spin–orbit energy is Co −0.069, Al +0.000. That splits what two elements cause together equally between them, and would add up to the first part if second order were exact.", "Orbital moments are means over a site's atoms, projected on orthogonalised (Löwdin) atomic orbitals, in second variation, and positive where parallel to the atom's spin.", "As a magnet it has no easy axis, and so no magnetic hardness.", "The dipolar part is summed over the spin density of the run without spin–orbit coupling. It leaves out each atom's field on itself, taking an atom to be all the points that lie nearest to it.", "In its projected form, r²SCAN sees the spin density only along the direction that is being tested, so a tilt of the spins away from that direction has no exchange field. Symmetry lets the spins cant when they lie along some of these directions. The projected form leaves out the energy of that canting, which can exceed the whole anisotropy, and reverse its sign.", "The finest k-mesh has 864 points. The directions' energies are summed on it by tetrahedra, which have no smearing but converge more slowly with the k-mesh. The density, the spin and orbital moments and the elements' shares have a Gaussian smearing of 0.1 eV. The PAW data and the cutoff, of 561 eV, are the defaults of the DFT code."]}, "run_times": {"this_property": ["r²SCAN single point (30 atoms, 108 k-points, spin-polarised): 73 s on 8 vCPUs (Intel Xeon).", "NumPy and SciPy, dipolar sum over the spin density: 26 s on 8 vCPUs (Intel Xeon).", "r²SCAN single point with force-theorem magnetic anisotropy, continued from the converged state (30 atoms, 108 k-points, 864-point k-mesh for the non-self-consistent bands, spin-polarised): 19 min on 8 vCPUs (Intel Xeon).", "Together these used 2.7 vCPU-hours."]}}